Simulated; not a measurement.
{"formula": "ScZr2Fe", "space_group": "Immm", "property": "magnetic ordering temperature, exchange couplings and magnons", "method": {"name": "r²SCAN linear response, with a classical Monte Carlo", "program": "The DFT code and UppASD 6.0.2"}, "notes": ["The spins are turned slightly, with all the electrons free to relax, and the energy is mapped on E = −Σ J e·e over pairs of unit vectors, so a positive J favours parallel spins.", "The Curie–Weiss temperature is much rougher than an ordering temperature, and can have the wrong sign where couplings compete.", "A coupling's neighbours are the number of such pairs that an atom of its first site has, on average.", "The remaining notes are on the crystal's structure and ground state.", "r²SCAN puts the magnetic metals Cr, Fe and Co too low in energy beside many of their compounds, so one that has been made can seem unstable, most of all where that element is among its competing phases.", "r²SCAN can give a metal moments that are too large, or that the real one lacks, and can choose the wrong order."], "caution": "Some of these results are doubtful; see the notes after them.", "values": {"neel_temperature_K": 325, "mean_field_temperature_K": 428, "curie_weiss_temperature_K": 110, "model_keeps_the_order": true, "magnon_bandwidth_meV": 232, "fastest_magnon_speed_km_per_s": 65, "slowest_magnon_speed_km_per_s": 37, "mean_spins_by_hirshfeld_partitioning_μB": {"Fe": 1.34}, "chief_couplings": [{"pair": "Fe–Fe", "distance_Å": 3.33, "neighbours": 2, "spins": "parallel", "J_meV": 24.1}, {"pair": "Fe–Fe", "distance_Å": 4.9, "neighbours": 2, "spins": "parallel", "J_meV": 1.7}, {"pair": "Fe–Fe", "distance_Å": 5.71, "neighbours": 8, "spins": "opposed", "J_meV": -4.7}, {"pair": "Fe–Fe", "distance_Å": 6.66, "neighbours": 2, "spins": "parallel", "J_meV": 10.7}, {"pair": "Fe–Fe", "distance_Å": 8.27, "neighbours": 4, "spins": "parallel", "J_meV": -1.6}, {"pair": "Fe–Fe", "distance_Å": 8.98, "neighbours": 8, "spins": "opposed", "J_meV": -0.6}]}, "structure": {"cell": {"a": 3.329, "b": 4.903, "c": 9.752}, "sites": [["Sc", "2a", 0, 0, 0], ["Zr", "4j", 0.5, 0, 0.2948], ["Fe", "2c", 0.5, 0.5, 0]], "relaxed_in": "r²SCAN", "starting_structure": "a calculated one from the Alexandria database"}, "ground_state": {"method": "r²SCAN", "program": "dft", "energy_above_hull_meV_per_atom": 107, "magnetic_order": "antiferromagnetic"}, "notes_on_the_results": {"notes": ["In this calculation it is a metal. The moments on Sc (0.31 μB) and Zr (0.21 μB) count as induced, and not as spins. Induced moments are by Hirshfeld's partitioning. The spins of Fe are given the atoms' own moments, by Hirshfeld's partitioning, since the DFT code's figure for the moment that turns with each is much smaller, or of the other sign. The magnons depend on that choice, and are rough.", "All of one atom's couplings add up to: Fe +111 meV. In such a sum each counts as positive where it favours this order. The model fades them out between 12 and 24 Å, and each sum is of the faded ones, though the chief couplings are given whole. In the model, parallel spins lie 41 meV per spin above this order, with the structure held.", "In the model this order is stable against every small turn, so no spiral, canting or other order lies lower.", "The magnons are from linear spin-wave theory without anisotropy. The higher magnons would be broadened by the electrons' spin flips.", "The response is on a k-mesh of 576 points, with a smearing of 0.1 eV.", "A metal's distant couplings converge slowly. In our test on 142 metals of up to 16 atoms, by the force theorem, a k-mesh 1.5 times as fine, with the couplings faded out by 36 Å, changed the mean-field temperature by a median 1%. It changed those stiffnesses and magnon speeds that we would give as values by a median 3%, and one in ten by over 14%, and it reversed the order's stability against small turns in 9 of the metals."]}, "run_times": {"this_property": ["r²SCAN single point (8 atoms, 96 k-points, spin-polarised, light settings): 13 s on 4 vCPUs (Intel Xeon).", "r²SCAN single point with exchange couplings (8 atoms, 576 k-points, spin-polarised): 8.4 min on 8 vCPUs (Intel Xeon).", "UppASD, classical Heisenberg Monte Carlo temperature scan with the model's ground state and spin waves (2 spins and 706 couplings per cell, supercells of some thousands of spins): 4.9 min on 2 vCPUs (AMD EPYC).", "Together these used 78 vCPU-minutes."]}}